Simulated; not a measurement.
{"formula": "Y8P3NSe4", "space_group": "R-3m", "property": "relaxed structure and formation energy", "method": {"name": "r²SCAN", "program": "dft", "known_error": "On compounds other than oxides and halides in our tests, it missed measured formation enthalpies by 0.06 eV per atom and volumes by 1.6% on average. Its competing phases and elements may have used any of our builds. Put on one zero, their energies agreed within 0.13 meV per atom in nine of ten, but about one magnetic run in fifty ended in another state."}, "notes": ["A learned potential took the relaxation's first steps, and DFT finished it. No distortion of lower symmetry was looked for, except any that an order of spins or orbitals brings, so the crystal may be unstable against one.", "The hull is built from a list of measured and predicted phases of these elements, in the same method. Most of those were relaxed by a learned potential and then loosely by DFT, which in a few left the potential's cell as it was.", "In our tests the cohesive energies of 22 transition metals missed by 0.4 eV per atom on average, and a compound carries its elements' errors in proportion.", "The states at the Fermi level are averaged over about 0.1 eV.", "A label such as Y1 counts that element's sites, in the structure's order.", "Our list of phases has no other structure of this formula, so none was compared."], "structure": {"cell": {"a": 7.895, "c": 19.884}, "sites": [["Y", "6c", 0, 0, 0.243], ["Y", "18h", 0.157, 0.843, 0.5721], ["P", "9d", 0.5, 0, 0.5], ["N", "3b", 0, 0, 0.5], ["Se", "3a", 0, 0, 0], ["Se", "9e", 0.5, 0, 0]], "relaxed_in": "r²SCAN", "before_relaxation": {"source": "a calculated one from the Alexandria database", "space_group": "R-3m", "cell": {"a": 7.907, "c": 19.99}, "sites": [["Y", "6c", 0, 0, 0.2427], ["Y", "18h", 0.157, 0.843, 0.5719], ["P", "9d", 0.5, 0, 0.5], ["N", "3b", 0, 0, 0.5], ["Se", "3a", 0, 0, 0], ["Se", "9e", 0.5, 0, 0]]}}, "values": {"formation_energy_eV_per_atom": -1.979, "energy_above_hull_meV_per_atom": 58, "cohesive_energy_eV_per_atom": 5.61, "band_gap_eV": 0.0, "states_at_fermi_level_per_eV_per_atom": 0.31, "unenhanced_sommerfeld_coefficient_mJ_per_K2_per_mol_of_atoms": 0.73, "density_g_per_cm3": 5.26, "volume_Å3_per_atom": 22.36, "magnetic_order": "none", "dimensions_of_bonding": 3, "is_polar": false, "nearest_neighbours_Å": {"Y–N": 2.58, "Y–P": 2.74, "Y–Se": 2.9}, "neighbours": {"Y1": "3 P at 2.74 Å and 3 Se at 2.90 Å [YP₃Se₃ octahedron, angles 86 to 92°]", "Y2": "1 N at 2.58 Å, 2 P at 2.75 Å, 3 Se (2 at 2.91 and 1 at 3.06 Å) and 2 Y at 3.58 Å [YNP₂Se₃ octahedron, angles 83 to 95°]", "P": "6 Y (2 at 2.74 and 4 at 2.75 Å)", "N": "6 Y at 2.58 Å", "Se1": "6 Y at 3.06 Å", "Se2": "6 Y (2 at 2.90 and 4 at 2.91 Å)"}, "lowest_mixture_of_other_formulas": [{"formula": "Y2PSe", "space_group": "R-3m", "share_of_atoms": 0.625, "formation_energy_eV_per_atom": -2.048, "structure_is_by_analogy": true}, {"formula": "Y4PSe3", "space_group": "Cmmm", "share_of_atoms": 0.25, "formation_energy_eV_per_atom": -2.047, "structure_is_from": "Alexandria"}, {"formula": "YN", "space_group": "Fm-3m", "share_of_atoms": 0.125, "formation_energy_eV_per_atom": -1.959, "structure_is_from": "the Materials Project"}], "energy_above_that_mixture_meV_per_atom": 58}, "notes_on_the_results": {"notes": ["Through its 3 P and 3 Se, Y1 shares edges with 12 Y, and corners with 6 Y (Y–P/Se–Y 180°). Through its 2 P, 1 N and 3 Se, Y2 shares edges with 12 Y, and corners with 6 Y (Y–N/P/Se–Y 180°).", "The formation energy is relative to hcp Y (ferromagnetic in r²SCAN, unlike the real metal; the moments lower that metal by about 40 meV per Y atom), black P (measured enthalpies usually start from red P or else from white P, which lies higher), N₂ molecules and trigonal Se.", "No lower state came from starting with parallel spins."]}, "run_times": {"relaxation_and_ground_state": ["The learned potential PET-MAD, first guess at the structure, which DFT may not use (16 atoms): 18 s on 4 vCPUs (AMD EPYC).", "r²SCAN single point, 4 runs (16 atoms): from 13 s (98 k-points, light settings) to 22 s (98 k-points, spin-polarised, light settings) on 4 vCPUs (AMD EPYC), summing to 71 s.", "r²SCAN single point (16 atoms, 700 k-points): 21 s on 16 vCPUs (AMD EPYC).", "r²SCAN relaxation (16 atoms, 5×5×5 k-mesh, 4 steps): 10 s on 16 vCPUs (AMD EPYC).", "r²SCAN single point with band energies (16 atoms, 5×5×5 k-mesh, bands at 90 k-points): 13 s on 16 vCPUs (AMD EPYC).", "Together these used 18 vCPU-minutes."]}}